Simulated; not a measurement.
{"formula": "Bi(HSeO3)(SeO3)", "space_group": "Cmc2_1", "property": "surface energy and band edges", "of": {"face": "(0 1 0)", "termination": "O, with H at 0.16 Å beneath it as cut"}, "method": {"name": "r²SCAN+rVV10 on a slab, with HSE06 for the band edges that are marked so", "program": "dft", "known_error": "In our tests on ten faces, ionisation energies were on average 0.4 eV off in HSE06 and 0.8 in r²SCAN, and up to 1.1 and 1.7 too low (MgO), and seven faces' affinities 0.3 and 0.4 eV off on average, and up to 0.9 and 1.2; the surface energy is untested."}, "notes": ["The band edges are the crystal's own, and leave out the face's states in the gap.", "Layers, chains or molecules can stay where the learned potential left them, with forces under the limit, so the outer atoms' moves are unsure.", "The cut parts a slightly buckled plane of atoms, and a face that ends in the whole plane can have very different values.", "The cut breaks 2.0 Bi–O (2.18 Å) bonds per nm², for the two new faces together.", "The slab is bare and stoichiometric. A learned potential (PET-OMat) chose its cut and starting positions, from which r²SCAN+rVV10 relaxed it, with its middle held. A reconstruction may have been missed.", "The remaining notes are on the crystal's structure and ground state.", "Without spin–orbit coupling, a wide gap in r²SCAN+rVV10 of an oxide of Bi is typically within about 10% of the measured edge of absorption.", "With spin–orbit coupling a gap in r²SCAN+rVV10 is usually too narrow, so it needn't be nearer the real one than the gap without."], "caution": "The crystal's structure or ground state is in some doubt; see the notes after the results.", "structure": {"cell": {"a": 5.704, "b": 6.706, "c": 17.17}, "sites": [["Bi", "4a", 0, -0.0634, 0], ["H", "4a", 0, 0.2844, 0.2859], ["Se", "4a", 0, 0.3576, 0.1072], ["Se", "4a", 0, 0.5528, 0.3684], ["O", "4a", 0, 0.2602, 0.0119], ["O", "4a", 0, 0.4268, 0.2756], ["O", "8b", 0.2289, 0.4317, 0.4084], ["O", "8b", 0.2296, 0.4848, 0.5952]], "relaxed_in": "r²SCAN+rVV10", "starting_structure": "a calculated one from the Materials Cloud three-dimensional crystals database, as copied in the data set Massive Atomic Diversity", "slab": {"atoms": 120, "thickness_A": 20.1, "surface_cell": {"a": 5.7, "b": 17.17, "gamma": 90.0}}}, "values": {"surface_energy_J_per_m2": 0.34, "ionisation_energy_eV": 7.05, "electron_affinity_eV": 2.96, "ionisation_energy_hse06_eV": 7.68, "electron_affinity_hse06_eV": 2.6, "gap_at_face_eV": 3.64, "filled_surface_states_above_valence_top_eV": 0.2, "empty_surface_states_below_conduction_bottom_eV": 0.25, "tensile_surface_stress_averaged_over_directions_N_per_m": 0.5, "outer_atoms_move_out_from_slab_middle_A": {"O": 0.07}}, "ground_state": {"method": "r²SCAN+rVV10", "program": "dft", "energy_above_hull_meV_per_atom": 49, "magnetic_order": "none"}, "notes_on_the_results": {"notes": ["The values leave out spin–orbit coupling, which takes the crystal's gap from 4.09 to 3.59 eV, and can move both band edges.", "The remaining notes are on the crystal's structure and ground state.", "The crystal's relaxation moved far from the starting structure.", "Another structure of this formula, in space group Cc, lies 22 meV per atom below the crystal."]}, "run_times": {"this_property": ["The learned potential PET-OMat, first guess at the structure, which DFT may not use (20 atoms): 14 s on 4 vCPUs (AMD EPYC).", "The learned potential PET-OMat, screening and relaxations of candidate slabs, 3 runs (at most 128 atoms): from 2.2 min to 11 min (both of those: 1 face) on 16 vCPUs, summing to 23 min.", "r²SCAN+rVV10 single point, 7 runs (cell with vacuum): from 16 s (80 atoms, 3 k-points) to 2.3 min (120 atoms, 8 k-points) on 16 vCPUs (Intel Xeon), summing to 6.2 min.", "r²SCAN+rVV10 single point, 3 runs (20 atoms): from 23 s (50 k-points) to 33 s (64 k-points) on 4 vCPUs (Intel Xeon), summing to 83 s.", "r²SCAN+rVV10 relaxation in a fixed cell, 4 runs (3 k-points, cell with vacuum): from 93 s (80 atoms, 14 steps) to 4.8 min (120 atoms, 10 steps) on 16 vCPUs (Intel Xeon), summing to 11 min.", "r²SCAN+rVV10 single point with band energies, 2 runs (120 atoms, cell with vacuum): 4.5 min (8 k-points, bands at 18 k-points) and 4.5 min (6 k-points, bands at 14 k-points) on 16 vCPUs (Intel Xeon).", "r²SCAN+rVV10 single point with band energies (20 atoms, 30 k-points, bands at 1 k-point): 18 s on 4 vCPUs (Intel Xeon).", "HSE06 single point with band energies (20 atoms, 30 k-points, bands at 1 k-point): 25 s on 16 vCPUs (AMD EPYC).", "HSE06 single point, 2 runs (80 atoms, cell with vacuum): 95 s (2 k-points) and 3.5 min (3 k-points) on 16 vCPUs (Intel Xeon).", "Together these used 15 vCPU-hours.", "These runs were for 3 cuts of its faces together."]}}